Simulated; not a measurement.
{"formula": "C2H4Ba2F2O6S2", "space_group": "P2_1/c", "property": "relaxed structure and formation energy", "method": {"name": "r²SCAN+rVV10", "program": "dft", "known_error": "On molecular and organic crystals with hydrogen in our tests, none with a Hubbard U, it put 14 formation energies 0.1 eV per atom below their measured enthalpies, and made volumes 5% too small, on average. Its competing phases and elements may have used any of our builds. Put on one zero, their energies agreed within 0.13 meV per atom in nine of ten, but about one magnetic run in fifty ended in another state."}, "notes": ["A learned potential took the relaxation's first steps, and DFT finished it. No distortion of lower symmetry was looked for, except any that an order of spins or orbitals brings, so the crystal may be unstable against one.", "The hull is built from a list of measured and predicted phases of these elements, in the same method. Most of those were relaxed by a learned potential and then loosely by DFT, which in a few left the potential's cell as it was.", "The formation energy leaves out zero-point energy, which matters with so much hydrogen.", "An organic compound can lie far above the hull and still keep, since its bonds change only over high barriers.", "The groups are judged by their atoms' distances, and leave out bonds to metals.", "A label such as H1 counts that element's sites, in the structure's order.", "Our list of phases has no other structure of this formula, so none was compared.", "The gap in r²SCAN+rVV10 is typically 20 to 30% too narrow, by our tests."], "values": {"formation_energy_eV_per_atom": -1.793, "energy_above_hull_meV_per_atom": 105, "cohesive_energy_eV_per_atom": 4.81, "band_gap_eV": 6.56, "gap_is_direct": false, "least_direct_gap_eV": 6.65, "density_g_per_cm3": 3.6, "volume_Å3_per_atom": 12.83, "magnetic_order": "none", "covalent_groups_of_non_metals_per_formula_unit": {"C2H4O6S2": 1}, "dimensions_of_bonding": 3, "is_polar": false, "nearest_neighbours_Å": {"H–C": 1.09, "O–S": 1.46, "Ba–F": 2.63}, "neighbours": {"Ba": "4 F at 2.63 to 2.75 Å and 6 O at 2.71 to 3.42 Å [2 more O at 3.90 to 3.95 Å]", "H1 and H2": "1 C at 1.09 Å", "C": "2 H at 1.09 Å (110° apart), 1 C at 1.52 Å and 1 S at 1.78 Å (C–C–S 110°)", "O1": "1 S at 1.47 Å and 3 Ba (1 at 2.83, 1 at 3.01 and 1 at 3.15 Å)", "O2": "1 S at 1.46 Å and 1 Ba at 2.71 Å", "O3": "1 S at 1.47 Å and 2 Ba at 2.77 and 3.42 Å", "S": "3 O (1 at 1.46 and 2 at 1.47 Å) and 1 C at 1.78 Å", "F": "4 Ba at 2.63 to 2.75 Å"}, "shortest_distances_of_other_pairs_Å": {"Ba–S": 3.73, "Ba–Ba": 3.98}, "lowest_mixture_of_other_formulas": [{"formula": "H2O", "space_group": "R-3", "share_of_atoms": 0.333, "formation_energy_eV_per_atom": -1.067, "structure_is_from": "the Materials Project"}, {"formula": "BaSO4", "space_group": "Pnma", "share_of_atoms": 0.333, "formation_energy_eV_per_atom": -2.515, "structure_is_from": "the Materials Project"}, {"formula": "BaF2", "space_group": "Fm-3m", "share_of_atoms": 0.167, "formation_energy_eV_per_atom": -4.222, "structure_is_from": "the Materials Project"}, {"formula": "C", "share_of_atoms": 0.111}, {"formula": "S", "share_of_atoms": 0.056}], "energy_above_that_mixture_meV_per_atom": 105}, "measured": ["Measured at 150 K: a = 10.814 Å, b = 6.629 Å, c = 6.795 Å and β = 106.29° (Abdollahian et al., Dalton Transactions, 2012; COD 7030283). The relaxed volume is 1.2% smaller. In the measured cell, the relaxed fractional coordinates put every atom but H within 0.06 Å of its measured place, and every H within 0.16 Å. A measured place of H is often rough, above all where it was found with X-rays, which hardly see H and put it too near the atom that it is bonded to.", "Measured: volume 12.99 Å³/atom (150 K, diffraction)."], "structure": {"cell": {"a": 10.692, "b": 6.62, "c": 6.8, "beta": 106.33}, "sites": [["Ba", "4e", 0.1156, 0.0289, 0.2841], ["H", "4e", 0.4334, 0.5462, 0.6692], ["H", "4e", 0.4404, 0.196, 0.0586], ["C", "4e", 0.441, 0.0337, 0.0326], ["O", "4e", 0.1853, 0.0408, 0.9124], ["O", "4e", 0.2987, 0.7414, 0.3039], ["O", "4e", 0.2991, 0.0958, 0.6576], ["S", "4e", 0.2956, 0.524, 0.3375], ["F", "4e", 0.0176, 0.7264, 0.0052]], "relaxed_in": "r²SCAN+rVV10", "before_relaxation": {"source": "a measured one from the Crystallography Open Database", "space_group": "P2_1/c", "cell": {"a": 10.814, "b": 6.629, "c": 6.795, "beta": 106.29}, "sites": [["Ba", "4e", 0.117, 0.0268, 0.287], ["H", "4e", 0.4425, 0.5348, 0.6591], ["H", "4e", 0.4471, 0.177, 0.058], ["C", "4e", 0.4424, 0.0329, 0.0325], ["O", "4e", 0.1892, 0.042, 0.9186], ["O", "4e", 0.299, 0.7403, 0.308], ["O", "4e", 0.2998, 0.0941, 0.6607], ["S", "4e", 0.2972, 0.5242, 0.3408], ["F", "4e", 0.0156, 0.7289, 0.0036]]}}, "notes_on_the_results": {"notes": ["Through its 6 O and 4 F, Ba shares faces with 5 Ba, edges with 1 Ba and 1 S, and corners with 2 Ba and 4 S. Through its 3 O, S shares an edge with 1 Ba, and corners with 4 Ba. That count leaves out C.", "The formation energy is relative to bcc Ba, H₂ molecules, graphite, O₂ molecules, orthorhombic S₈ and F₂ molecules.", "The relaxed crystal is itself among the listed phases, and the Materials Project or the COD lists a sample in its space group.", "No moments survive from a start with parallel spins.", "The band gap is indirect, from a point near k = (0.26, 0.46, 0.03) to Γ. The least direct gap lies at Γ. Here k is in the reciprocal axes of the conventional cell."]}, "run_times": {"relaxation_and_ground_state": ["The learned potential PET-MAD, first guess at the structure, which DFT may not use (36 atoms): 14 s on 4 vCPUs (Intel Xeon).", "r²SCAN+rVV10 single point, 2 runs (36 atoms): 15 s (90 k-points) and 16 s (24 k-points, spin-polarised) on 16 vCPUs (AMD EPYC).", "r²SCAN+rVV10 relaxation (36 atoms, 24 k-points, 8 steps): 18 s on 16 vCPUs (AMD EPYC).", "r²SCAN+rVV10 single point with band energies, 2 runs (36 atoms, 24 k-points): 12 s (bands at 21 k-points) and 21 s (bands at 74 k-points) on 16 vCPUs (AMD EPYC).", "Together these used 23 vCPU-minutes."]}}